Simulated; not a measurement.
{"formula": "Co2V2O5(SeO3)2", "space_group": "P2_1/m", "property": "dielectric response", "method": {"name": "r²SCAN+U (U = 2.3 eV on Co and 1 eV on V) finite displacements for the vibrations and the Born charges, by forces and Berry phases, and HSE06 perturbation theory for the electronic permittivity, at 0 K, in its magnetic order", "program": "dft", "known_error": "In our tests of this method on magnetic insulators in which HSE06 gave a value, most of them with a U, the electronic permittivity was typically 5% from the measured one (12 crystals, whose mean errors reached 10%), and the static one typically 7% (15, many measured at room temperature, whose mean errors reached 21%)."}, "notes": ["Perturbation theory here doesn't take r²SCAN with spin, so the electronic permittivity is HSE06's, on the same structure.", "The indices and the reflectance, at normal incidence, hold well below the gap and above the vibrations, and the polarisability is by Clausius and Mossotti's relation. A single permittivity is a mean over directions, and the single index and the reflectance follow from the mean electronic permittivity. The principal indices are listed lowest first, and the birefringence is their spread.", "Tensors have x along a and y in the plane of a and b, and a Born tensor is that of the atom at its site's listed position, with a row for each direction of the field. An element's sites are numbered in the structure's order.", "The listed frequencies are harmonic, at Γ and transverse, with each degenerate set given once. Stability away from Γ wasn't calculated.", "The remaining notes are on the crystal's structure and ground state.", "In our tests on oxides, the gap in r²SCAN with a U missed measured ones by 0.5 eV on average, and was about as often too wide as too narrow.", "r²SCAN+U can choose the wrong magnetic order, or give one to a crystal that really has none."], "structure": {"cell": {"a": 4.795, "b": 8.866, "c": 10.635, "beta": 101.12}, "sites": [["Co", "4f", 0.042, 0.07, 0.3663], ["V", "4f", 0.4642, 0.5617, 0.1495], ["Se", "2e", 0.6112, 0.25, 0.5499], ["Se", "2e", 0.8607, 0.25, 0.1016], ["O", "2e", 0.3121, 0.25, 0.4328], ["O", "2e", 0.682, 0.25, 0.8511], ["O", "2e", 0.8296, 0.25, 0.2553], ["O", "4f", 0.2121, 0.5973, 0.496], ["O", "4f", 0.2335, 0.041, 0.2082], ["O", "4f", 0.2495, 0.0764, 0.7395], ["O", "4f", 0.3741, 0.6002, 0.9525]], "relaxed_in": "r²SCAN+U (U = 2.3 eV on Co and 1 eV on V)", "starting_structure": "a measured one from the Crystallography Open Database"}, "values": {"static_permittivity": 9.49, "electronic_permittivity": 3.98, "ionic_permittivity": 5.51, "refractive_index": 2.0, "principal_refractive_indices": [1.867, 2.022, 2.091], "birefringence": 0.223, "reflectance_below_the_gap": 0.11, "electronic_polarisability_Å3_per_formula_unit": 26.4, "static_permittivity_tensor": [[9.06, 0, 1.65], [0, 12.6, 0], [1.65, 0, 6.83]], "electronic_permittivity_tensor": [[3.87, 0, 0.29], [0, 4.37, 0], [0.29, 0, 3.71]], "born_charges_e": [{"site": "Co", "mean": 2.57, "tensor": [[2.6, 0.4, 0.12], [-0.3, 2.41, 0.15], [0.25, -0.21, 2.7]]}, {"site": "V", "mean": 4.13, "tensor": [[3.74, 0.02, 0.04], [-0.99, 5.61, -0.06], [0.34, 0.02, 3.05]]}, {"site": "Se1", "mean": 2.82, "tensor": [[3.06, 0, 0.55], [0, 3.31, 0], [0.68, 0, 2.09]]}, {"site": "Se2", "mean": 3.6, "tensor": [[3.0, 0, 1.5], [0, 4.62, 0], [0.73, 0, 3.18]]}, {"site": "O1", "mean": -1.82, "tensor": [[-2.26, 0, -1.39], [0, -1.5, 0], [-0.98, 0, -1.71]]}, {"site": "O2", "mean": -2.39, "tensor": [[-0.62, 0, -0.12], [0, -5.32, 0], [-0.25, 0, -1.23]]}, {"site": "O3", "mean": -1.54, "tensor": [[-0.83, 0, -0.61], [0, -1.44, 0], [0.11, 0, -2.35]]}, {"site": "O4", "mean": -1.77, "tensor": [[-1.64, -0.71, 0.33], [-1.11, -2.26, 0.4], [0.07, -0.37, -1.4]]}, {"site": "O5", "mean": -1.76, "tensor": [[-2.49, 1.31, 0.81], [1.33, -1.94, -0.28], [0.31, -0.06, -0.85]]}, {"site": "O6", "mean": -1.42, "tensor": [[-1.99, -0.3, -1.18], [-0.27, -0.75, -0.02], [-0.94, 0.11, -1.51]]}, {"site": "O7", "mean": -2.09, "tensor": [[-1.39, 1.05, -0.08], [1.78, -2.9, 0.14], [-0.19, 0.24, -1.98]]}], "infrared_active_frequencies_cm-1": [71, 90, 92, 122, 127, 142, 143, 156, 169, 173, 174, 192, 195, 215, 228, 234, 242, 250, 265, 272, 294, 306, 320, 333, 336, 355, 360, 377, 382, 410, 416, 436, 462, 504, 516, 527, 530, 610, 646, 653, 686, 759, 793, 829, 885, 907, 948, 965], "permittivity_that_each_adds": [0.01, 0.1, 0.18, 0.21, 0.02, 0.02, 0.18, 0.0, 0.21, 0.0, 0.15, 0.21, 0.11, 0.33, 0.06, 0.16, 0.0, 0.13, 0.16, 0.05, 0.2, 0.53, 0.04, 0.01, 0.0, 0.03, 0.25, 0.08, 0.0, 0.01, 0.05, 0.08, 0.06, 0.17, 0.0, 0.8, 0.02, 0.08, 0.14, 0.19, 0.04, 0.12, 0.04, 0.02, 0.03, 0.17, 0.01, 0.04], "other_optical_frequencies_cm-1": [68, 83, 109, 115, 126, 129, 135, 139, 155, 158, 159, 162, 182, 187, 196, 212, 221, 229, 237, 254, 259, 260, 277, 286, 305, 320, 321, 339, 343, 365, 373, 388, 397, 409, 444, 456, 487, 524, 547, 569, 681, 687, 727, 742, 799, 805, 834, 885, 907, 961, 973], "highest_polar_longitudinal_frequency_cm-1": 986}, "ground_state": {"method": "r²SCAN+U", "program": "dft", "energy_above_hull_meV_per_atom": 0, "magnetic_order": "antiferromagnetic"}, "notes_on_the_results": {"notes": ["Of the 5.51 that the ions add to the mean permittivity, 0.80 comes from the vibration at 527 cm⁻¹ (kinetic energy 84% O and 14% Se) and 0.53 from that at 306 cm⁻¹ (74% O and 24% V). The lowest vibration that adds 0.1 or more is at 90 cm⁻¹ (46% O, 25% V and 21% Se), and adds 0.10. The polar vibrations' mean frequency, weighted by what each adds and taken over inverse squares, is 220 cm⁻¹.", "The lowest optical vibration's kinetic energy is 50% O, 22% V, 15% Se and 12% Co, and the highest one's 81% O and 18% V.", "The structure's symmetry forbids piezoelectricity.", "A comparison in PBEsol, with a U of 3.32 eV on Co and 2.4 eV on V, on the crystal relaxed again, gave no result. One of its runs stopped before its end. That relaxation, and any run in PBEsol with phonons or Berry phases, count in this record's times, but not in its values."]}, "run_times": {"this_property": ["r²SCAN+U finite-difference Γ-point phonons with their ground state (68 atoms, 3×3×3 k-mesh, spin-polarised): 4.9 h on 16 vCPUs (Intel Xeon).", "r²SCAN+U single point with Berry-phase polarisation, 57 runs (68 atoms, 36 k-points, spin-polarised): 64 s to 11 min each on 16 vCPUs (Intel Xeon), summing to 5.0 h.", "HSE06 single point (68 atoms, 6 k-points, spin-polarised): 88 min on 16 vCPUs (Intel Xeon).", "HSE06 DFPT permittivity and Born charges with their ground state (68 atoms, 6 k-points, further k-points of its own for the field's response, spin-polarised): 48 min on 32 vCPUs (Intel Xeon).", "PBEsol+U single point, 3 runs (68 atoms, spin-polarised): from 24 s (18 k-points) to 59 s (54 k-points) on 16 vCPUs (Intel Xeon), summing to 2.0 min.", "PBEsol+U search for the lowest filling of the orbitals (68 atoms, 6 k-points, spin-polarised, light settings): 5.2 min on 16 vCPUs (Intel Xeon).", "PBEsol+U relaxation (68 atoms, 18 k-points, spin-polarised, 10 steps): 1.8 min on 16 vCPUs (Intel Xeon).", "PBEsol+U single point with band energies, 2 runs (68 atoms, 54 k-points, spin-polarised): 97 s (bands at 41 k-points) and 3.4 min (bands at 51 k-points) on 16 vCPUs (Intel Xeon).", "PBEsol+U DFPT Γ-point phonons, permittivity and Born charges with their ground state, unfinished (68 atoms, 3×3×3 k-mesh, spin-polarised): 13 h on 32 vCPUs (Intel Xeon).", "Together these used 611 vCPU-hours."]}}